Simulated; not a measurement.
{"formula": "BaSrZn2O2Se2", "space_group": "P3m1", "property": "point defect", "of": {"defect": "F on O's site", "site": ["O", "1c", "2/3", "1/3", 0.4456]}, "method": {"name": "DD-RSH-CAM supercell at one k-point, with the atoms held where r²SCAN left them after a search in PBEsol, and corrected for its size", "program": "VASP 6.6.1, with our DFT code for the band gap and the permittivities, and pydefect 0.10.1 for the correction", "known_error": "Seventeen donors' levels were 0.19 eV from measured ones on average, but the six deeper than 0.1 eV were 0.4 off and the worst 1.7."}, "notes": ["Charges from +1 to −1 were calculated, in a supercell of 56 atoms whose images lie 10.8 Å apart. There, at one mean-value k-point, away from Γ, VASP relaxed twelve defect structures with PBEsol, and then, with r²SCAN, the best at each charge that the defect held. A relaxation stops, often at its first step in the second functional, once it is predicted to gain under 4 meV more in the first or 8 meV in the second, and that gain is counted. One that runs out of steps may have up to 50 meV left. The size correction (after Kumagai and Oba) uses a static permittivity of 9.0 to 11.9 by axis. Of two sites it is on the one that is lowest at a charge of +1, by 0.03 eV in PBEsol. Its other charges were started only there, and on another site its levels may differ.", "Only the nearest neighbours are listed, so longer bonds may be left out.", "In our tests on nine oxides of Zn, Cd or main-group metals, DD-RSH-CAM's gap was always wider than the measured one, by 0.7 eV on average. So this gap may be too wide, and levels may lie nearer one edge or both than is given.", "The remaining notes are on the crystal's structure and ground state.", "The gap in r²SCAN is typically 20 to 30% too narrow, by our tests."], "caution": "Some of these results are doubtful; see the notes after them.", "structure": {"cell": {"a": 4.091, "c": 12.048}, "sites": [["Ba", "1a", 0, 0, 0], ["Sr", "1b", "1/3", "2/3", 0.4996], ["Zn", "1c", "2/3", "1/3", 0.2891], ["Zn", "1c", "2/3", "1/3", 0.7716], ["O", "1c", "2/3", "1/3", 0.4456], ["O", "1c", "2/3", "1/3", 0.9285], ["Se", "1a", 0, 0, 0.6974], ["Se", "1b", "1/3", "2/3", 0.2145]], "relaxed_in": "r²SCAN", "starting_structure": "a calculated one from the Open Quantum Materials Database"}, "values": {"host_band_gap_eV": 4.01, "stable_charges": [1, -1], "further_charges_may_be_stable": true, "transition_levels": [{"charges": "+1/-1", "above_valence_band_eV": 3.89, "below_conduction_band_eV": 0.13}]}, "ground_state": {"method": "r²SCAN", "program": "our DFT code", "energy_above_hull_meV_per_atom": 24, "magnetic_order": "none"}, "notes_on_the_results": {"notes": ["VASP then ran DD-RSH-CAM on three of the defect's structures and on the perfect cell, with the atoms held. Those are the states that were stable in r²SCAN or might become so, and the hybrid hasn't tested any other charge. The valence-band top is the perfect cell's highest level, moved by r²SCAN's step from its k-point to the true top, and the gap of 4.0 eV is DD-RSH-CAM's by our DFT code. DD-RSH-CAM's share of exact exchange falls from 100% at short range to 20% at long range, which is the inverse of the crystal's electronic permittivity, and is half way between at 0.4 Å.", "As the Fermi level rises through the gap, the defect's charge goes from +1 to −1. (+1/−1) lies 3.89 eV above the valence-band top and 0.13 eV below the conduction-band bottom. It takes more than one electron at once (negative U), and there the charge 0 lies 0.10 eV higher by a hydrogen-like estimate.", "Counting from the valence-band top, the study from r²SCAN's energies, in HSE06's gap of 3.1 eV, has (+1/0) at 3.09 eV. That puts (+1/0) 0.05 eV below HSE06's conduction-band bottom. That study's energy at a charge of 0 isn't plain r²SCAN's, whose self-interaction tends to spread a carrier. The trapped electron's energy is taken from its orbital, as calculated in the same structure without that carrier. Not all of that study's levels are settled.", "At a charge of +1, it has 1 Zn at 2.11 Å and 3 Sr at 2.57 Å, where O had 1 Zn at 1.89 Å and 3 Sr at 2.45 Å. At a charge of −1, it has 3 Sr at 2.44 Å and 2 Zn at 2.58 to 2.89 Å, where O had 1 Zn at 1.89 Å and 3 Sr at 2.45 Å, and lies 1.3 Å off the site.", "No starting structure put a second electron into the first one's distortion, so a state with two may lie lower than any here, which would deepen its level or add one.", "A charge of 0 came out stable in r²SCAN, and here its energy is only an estimate, so the level that skips it may be false."]}, "run_times": {"this_property": ["Our DFT code, r²SCAN DFPT permittivity and Born charges with their ground state (8 atoms, 144 k-points, further k-points of its own for the field's response): 32 s on 16 vCPUs (AMD EPYC).", "Our DFT code, RPA@r²SCAN dielectric matrix at one q-point with its ground state (8 atoms, 4 k-points, 728 empty bands, 150 eV screening cutoff): 8 s on 16 vCPUs (AMD EPYC).", "Our DFT code, DD-RSH-CAM single point (8 atoms, 72 k-points): 36 s on 16 vCPUs (AMD EPYC).", "Our DFT code, r²SCAN single point (8 atoms, 72 k-points): 9 s on 4 vCPUs (AMD EPYC).", "Our DFT code, HSE06 single point (8 atoms, 72 k-points): 26 s on 16 vCPUs (AMD EPYC).", "Our DFT code, r²SCAN single point with band energies (8 atoms, 144 k-points, bands at 4 k-points): 9 s on 4 vCPUs (AMD EPYC).", "Our DFT code, r²SCAN DFPT Γ-point phonons, permittivity and Born charges with their ground state (8 atoms, 144 k-points, further k-points of its own for the field's response): 45 s on 16 vCPUs (AMD EPYC).", "pydefect, finite-size charge corrections, 16 runs: 2 to 4 s each on 4 vCPUs (AMD EPYC), summing to 47 s.", "Its runs, timed or not, include those on the perfect crystal, and the semilocal search for the defect's structures."]}}